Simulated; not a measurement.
{"formula": "HgAlBr4", "space_group": "P-1", "property": "band gap", "method": {"name": "HSE06, without phonons or spin–orbit coupling, but for the values that name the coupling", "program": "dft", "known_error": ""}, "notes": ["HSE06's band edges were sought on its k-mesh, at points where the ground state's bands lie at or near their edges, and where its own levels pointed to a narrower gap. So a place that symmetry doesn't fix is usually taken from those bands, and is only rough.", "The change that spin–orbit coupling makes to the gap is from HSE06 made self-consistent with it.", "Coordinates of k are in the reciprocal axes of the conventional cell."], "caution": "The crystal's structure or ground state is in some doubt; see the notes after the results.", "structure": {"cell": {"a": 6.634, "b": 6.785, "c": 9.673, "alpha": 77.24, "beta": 84.81, "gamma": 60.18}, "sites": [["Hg", "2i", 0.0888, 0.0416, 0.3803], ["Al", "2i", 0.3448, 0.4295, 0.2572], ["Br", "2i", 0.0212, 0.7803, 0.1773], ["Br", "2i", 0.3302, 0.1381, 0.1666], ["Br", "2i", 0.3398, 0.3283, 0.4994], ["Br", "2i", 0.3246, 0.5604, 0.8247]], "relaxed_in": "r²SCAN+rVV10", "starting_structure": "a calculated one from the Open Quantum Materials Database"}, "values": {"band_gap_eV": 3.33, "gap_type": "indirect", "valence_top_at": "near k = (0.38, 0.12, 0.25)", "conduction_bottom_at": "zone-boundary point k = (0, 0, 0.5)", "least_direct_gap_eV": 3.47, "least_direct_gap_at": "near k = (0.3, 0.18, −0.34)", "band_gap_with_spin_orbit_eV": 3.3, "least_direct_gap_with_spin_orbit_eV": 3.44}, "ground_state": {"method": "r²SCAN+rVV10", "program": "dft", "energy_above_hull_meV_per_atom": 0, "band_gap_eV": 2.69, "band_gap_with_spin_orbit_eV": 2.66, "magnetic_order": "none"}, "notes_on_the_results": {"notes": ["The remaining notes are on the crystal's structure and ground state.", "The crystal's relaxation moved far from the starting structure."]}, "run_times": {"this_property": ["HSE06 single point with band energies, 2 runs (12 atoms): 20 s (18 k-points, bands at 3 k-points) and 28 s (32 k-points, bands at 7 k-points) on 16 vCPUs (Intel Xeon).", "HSE06+SOC single point with band energies (12 atoms, 18 k-points, bands at 3 k-points): 2.6 min on 16 vCPUs (Intel Xeon).", "Together these used 54 vCPU-minutes."]}}